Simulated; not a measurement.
{"formula": "BaZnSi", "space_group": "P6_3/mmc", "property": "shifts of the vibrations at Γ with pressure", "method": {"name": "harmonic modes at Γ, from force constants by perturbation theory in r²SCAN, in cells with 2% less and more volume, with the shape and atoms relaxed", "program": "The DFT code, with our own scripts for the modes and their slopes", "known_error": "In our only test on a metal, Sb, the slope was nearly twice the measured one, while in 14 insulators without moments, half of 62 measured slopes, all under 10 cm⁻¹ per GPa, were met within 0.4."}, "notes": ["A Grüneisen parameter is −d ln ν/d ln V, and a slope is that times the frequency over the bulk modulus, both at zero pressure and 0 K.", "In our tests, two codes' Grüneisen parameters differed by up to 0.15 for lines above 170 cm⁻¹, and mostly by up to 0.4 for those from 90 to 150, and none under 90 was compared. For a line near 90 cm⁻¹ that pressure softens fast, they were −5.9 and −4.4.", "In our tests on 20 non-magnetic metals in r²SCAN, 1.5 times the k-points along each axis changed the highest line's Grüneisen parameter by 3% or less in 18, and by 10 and 14% in the other two.", "The k-points can move a metal's low modes far: in our tests a denser mesh raised one by half in one metal, and made a large imaginary one real in another."], "caution": "Some of these results are doubtful; see the notes after them.", "structure": {"cell": {"a": 4.351, "c": 9.844}, "sites": [["Ba", "2a", 0, 0, 0], ["Zn", "2c", "1/3", "2/3", 0.25], ["Si", "2d", "1/3", "2/3", 0.75]], "relaxed_in": "r²SCAN", "starting_structure": "a measured one from the Crystallography Open Database"}, "values": {"highest_mode_slope_cm-1_per_GPa": 9.4, "highest_mode_gruneisen_parameter": 1.74, "least_gruneisen_parameter_of_modes_from_50_cm-1": 0.7, "modes": [{"frequency_cm-1": 67, "symmetry": "E2u", "allowed_in": "neither Raman nor infrared", "gruneisen_parameter": 1.5, "slope_cm-1_per_GPa": 2.1, "kinetic_energy_and_motion": "Ba 100%"}, {"frequency_cm-1": 80, "symmetry": "E2g", "allowed_in": "Raman", "gruneisen_parameter": 1.6, "slope_cm-1_per_GPa": 2.7, "kinetic_energy_and_motion": "Zn 78%, Si 22%"}, {"frequency_cm-1": 96, "symmetry": "B2u", "allowed_in": "neither Raman nor infrared", "gruneisen_parameter": 1.7, "slope_cm-1_per_GPa": 3.4, "kinetic_energy_and_motion": "Ba 100%"}, {"frequency_cm-1": 97, "symmetry": "E1u", "allowed_in": "infrared", "gruneisen_parameter": 1.6, "slope_cm-1_per_GPa": 3.3, "kinetic_energy_and_motion": "Zn 47%, Ba 40%"}, {"frequency_cm-1": 107, "symmetry": "B1g", "allowed_in": "neither Raman nor infrared", "gruneisen_parameter": 1.1, "slope_cm-1_per_GPa": 2.5, "kinetic_energy_and_motion": "Zn 96%"}, {"frequency_cm-1": 116, "symmetry": "A2u", "allowed_in": "infrared", "gruneisen_parameter": 2.0, "slope_cm-1_per_GPa": 4.8, "kinetic_energy_and_motion": "Zn 57%, Ba 38%"}, {"frequency_cm-1": 161, "symmetry": "A2u", "allowed_in": "infrared", "gruneisen_parameter": 0.7, "slope_cm-1_per_GPa": 2.2, "kinetic_energy_and_motion": "Si 83%"}, {"frequency_cm-1": 201, "symmetry": "B1g", "allowed_in": "neither Raman nor infrared", "gruneisen_parameter": 0.89, "slope_cm-1_per_GPa": 3.7, "kinetic_energy_and_motion": "Si 96%"}, {"frequency_cm-1": 249, "symmetry": "E1u", "allowed_in": "infrared", "gruneisen_parameter": 1.84, "slope_cm-1_per_GPa": 9.5, "kinetic_energy_and_motion": "Si 75%, Zn 24%; stretches Zn–Si"}, {"frequency_cm-1": 259, "symmetry": "E2g", "allowed_in": "Raman", "gruneisen_parameter": 1.74, "slope_cm-1_per_GPa": 9.4, "kinetic_energy_and_motion": "Si 78%, Zn 22%; stretches Zn–Si"}], "bulk_modulus_GPa": 48, "percent_change_of_axes_for_1_percent_of_volume": {"a": 0.31, "c": 0.38}}, "ground_state": {"method": "r²SCAN", "program": "dft", "energy_above_hull_meV_per_atom": 0, "magnetic_order": "none"}, "notes_on_the_results": {"notes": ["If it's really a metal, free electrons largely hide the infrared lines.", "A separate calculation of its harmonic spectrum, by frozen waves, found no imaginary mode at its own wavevectors."]}, "run_times": {"this_property": ["r²SCAN relaxation in a fixed cell, 5 runs (6 atoms, 720 k-points, 1 step): 4 to 9 s each on 16 vCPUs (Intel Xeon), summing to 34 s.", "r²SCAN DFPT Γ-point phonons with their ground state, 3 runs (6 atoms, 720 k-points): 92 s to 3.3 min each on 16 vCPUs (Intel Xeon), summing to 7.8 min.", "Together these used 2.2 vCPU-hours."]}}